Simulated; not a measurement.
{"formula": "Ba2ErSbO6", "space_group": "Fm-3m", "property": "orbital make-up of the electronic states", "method": {"name": "r²SCAN, with Löwdin's projections of the states", "program": "our DFT code", "known_error": "In our tests on 61 crystals, our DFT code and VASP agreed within 0.05 eV on a centre and 1 point on a share nine times in ten, but another choice of orbitals often changes a share by 10 to 60% of itself, and typically moves a centre by 0.1 eV, or by 0.3 for an early metal's d and 0.7 for a metal's p."}, "notes": ["Our DFT code projects the states on free atoms' orbitals, made orthogonal by Löwdin's method, and our own script averages over energy, so counts and shares are approximate.", "A shell's centre is the mean energy of the middle 80% of its filled states, over all its element's atoms, and its marks are the means around their 10% and 90% points. Its count includes its share of the bonds, so a formally empty shell has one too.", "What a shell has below the lowest energy that is counted, as in the 2s bands of N, O and F, is left out, so its count can be short.", "Energies are from the valence-band top, and states are counted down to −12 eV, or −17 for Ba 5p and Sb 5s. A shell may have gaps between its marks, so its centre is a mean and needn't be a level. Weight in a distant band can pull a mark far out, and the centre too.", "The shares of the highest filled and the lowest empty state are means over any states that are degenerate with them. Those within 0.3 eV can differ, since a flatter band nearby can outweigh that state.", "The empty d shell of Ba is projected on for the shares, and not for the counts.", "The d shells of Ba and Er are wide enough to take in part of the neighbours' states, so their weight in the filled states can be too high.", "These states are calculated without spin–orbit coupling, which would split Ba 5p and Sb 5p.", "The remaining notes are on the crystal's structure and ground state.", "Er is calculated as trivalent, with its 4f electrons held in the core, so their moment and levels are left out. Its PAW file is pslibrary's, regenerated with an added f projector that was set by agreement with VASP.", "The gap in r²SCAN is usually too narrow, but the 4f levels that are left out, above all Pr's and Tb's, can really lie inside a wide gap, and make the real one narrower still.", "The ground state's values with spin–orbit coupling are our DFT code's without it, plus the changes that VASP finds in r²SCAN, since our DFT code can't add it with our PAW files that hold 4f electrons in the core."], "caution": "Some of these results are doubtful; see the notes after them.", "structure": {"cell": {"a": 8.393}, "sites": [["Ba", "8c", 0.25, 0.25, 0.25], ["Er", "4a", 0, 0, 0], ["Sb", "4b", 0.5, 0.5, 0.5], ["O", "24e", 0.2626, 0, 0]], "relaxed_in": "r²SCAN", "starting_structure": "a measured one from the Crystallography Open Database"}, "values": {"filled_shells": {"Ba 5p": {"electrons_per_atom": 5.9, "centre_eV": -10.57, "lower_mark_eV": -10.8, "upper_mark_eV": -9.9}, "Er 5d": {"electrons_per_atom": 1.4, "centre_eV": -2.51, "lower_mark_eV": -7.0, "upper_mark_eV": -1.2}, "Sb 5s": {"electrons_per_atom": 0.7, "centre_eV": -7.29, "lower_mark_eV": -7.5, "upper_mark_eV": -7.1}, "Sb 5p": {"electrons_per_atom": 1.1, "centre_eV": -4.06, "lower_mark_eV": -4.5, "upper_mark_eV": -3.4}, "O 2p": {"electrons_per_atom": 5.1, "centre_eV": -1.68, "lower_mark_eV": -4.4, "upper_mark_eV": -0.4}}, "shares_within_0.3_eV_of_the_valence_band_top_percent": {"O 2p": 97, "Ba 5d": 2, "the rest": 1}, "shares_within_0.3_eV_of_the_conduction_band_bottom_percent": {"Sb 5s": 27, "O 2p": 23, "the rest": 49}, "shares_of_the_highest_filled_state_percent": {"O 2p": 99, "the rest": 1}, "shares_of_the_lowest_empty_state_percent": {"Sb 5s": 26, "O 2p": 20, "the rest": 54}}, "ground_state": {"method": "r²SCAN", "program": "our DFT code", "energy_above_hull_meV_per_atom": 0, "magnetic_order_without_4f_moments": "none"}, "notes_on_the_results": {"notes": ["The highest energy at which Ba 5p holds most of the states is −10.33 eV, and the next band begins 2.55 eV above that.", "The rest of the states lies in shells that aren't named, such as most elements' outer s, or in no orbital, as between the atoms. At the conduction-band bottom it is so large that the named shells are a poor description. Most metals' empty p shells aren't projected on, so their neighbours' counts and shares take in part of that weight."]}, "run_times": {"this_property": ["Our DFT code, r²SCAN single point with density of states, 2 runs (10 atoms, 5×5×5 k-mesh, 12×12×12 k-mesh for the density of states): 7 s each on 16 vCPUs (AMD EPYC).", "Of these, the runs added for the analysis of the shells (methods run: r²SCAN) used 1.9 vCPU-minutes.", "Of these, the runs added for the analysis of the band edges (methods run: r²SCAN) used 1.9 vCPU-minutes.", "A calculation may also rest on runs that weren't added for it."]}}